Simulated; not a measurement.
{"formula": "K2SmP2S7", "space_group": "C2", "property": "orbital make-up of the electronic states", "method": {"name": "r²SCAN+rVV10, with Löwdin's projections of the states", "program": "our DFT code", "known_error": "In our tests on 61 crystals, our DFT code and VASP agreed within 0.05 eV on a centre and 1 point on a share nine times in ten, but another choice of orbitals often changes a share by 10 to 60% of itself, and typically moves a centre by 0.1 eV, or by 0.3 for an early metal's d and 0.7 for a metal's p."}, "notes": ["Our DFT code projects the states on free atoms' orbitals, made orthogonal by Löwdin's method, and our own script averages over energy, so counts and shares are approximate.", "A shell's centre is the mean energy of the middle 80% of its filled states, over all its element's atoms, and its marks are the means around their 10% and 90% points. Its count includes its share of the bonds, so a formally empty shell has one too.", "Energies are from the valence-band top, and states are counted down to −17 eV. A shell may have gaps between its marks, so its centre is a mean and needn't be a level. Weight in a distant band can pull a mark far out, and the centre too.", "The shares of the highest filled and the lowest empty state are means over any states that are degenerate with them. Those within 0.3 eV can differ, since a flatter band nearby can outweigh that state.", "The rest of the states lies in shells that aren't named, such as most elements' outer s, or in no orbital, as between the atoms. Most metals' empty p shells aren't projected on, so their neighbours' counts and shares take in part of that weight.", "The d shell of Sm is wide enough to take in part of the neighbours' states, so its weight in the filled states can be too high.", "The remaining notes are on the crystal's structure and ground state.", "Sm is calculated as trivalent, with its 4f electrons held in the core, so their moment and levels are left out. Its PAW file is pslibrary's, regenerated with an added f projector that was set by agreement with VASP.", "Sm's empty 4f level may really lie below the conduction band, and narrow the gap.", "The gap in r²SCAN+rVV10 is usually too narrow, unless a real 4f level lies inside it."], "caution": "The crystal's structure or ground state is in some doubt; see the notes after the results.", "values": {"filled_shells": {"K 3p": {"electrons_per_atom": 6.0, "centre_eV": -13.06, "lower_mark_eV": -13.2, "upper_mark_eV": -12.7}, "Sm 5d": {"electrons_per_atom": 1.8, "centre_eV": null, "lower_mark_eV": null, "upper_mark_eV": -0.9}, "P 3p": {"electrons_per_atom": 2.9, "centre_eV": null, "lower_mark_eV": null, "upper_mark_eV": -3.5}, "S 3p": {"electrons_per_atom": 4.7, "centre_eV": -2.19, "lower_mark_eV": -5.5, "upper_mark_eV": -0.5}}, "shares_within_0.3_eV_of_the_valence_band_top_percent": {"S 3p": 96, "Sm 5d": 2, "P 3p": 1, "the rest": 2}, "shares_within_0.3_eV_of_the_conduction_band_bottom_percent": {"Sm 5d": 36, "S 3p": 28, "P 3p": 6, "the rest": 30}, "shares_of_the_highest_filled_state_percent": {"S 3p": 97, "Sm 5d": 1, "the rest": 2}, "shares_of_the_lowest_empty_state_percent": {"Sm 5d": 33, "S 3p": 29, "P 3p": 6, "the rest": 32}}, "structure": {"cell": {"a": 22.51, "b": 6.695, "c": 8.484, "beta": 78.05}, "sites": [["K", "4c", 0.0263, 0, 0.2248], ["K", "4c", 0.1942, -0.0314, 0.637], ["Sm", "4c", 0.1558, 0.4847, 0.0482], ["P", "4c", 0.0304, 0.4971, 0.8796], ["P", "4c", 0.2004, 0.03, 0.226], ["S", "4c", 0.024, 0.4942, 0.279], ["S", "4c", 0.0819, 0.2483, 0.8832], ["S", "4c", 0.0821, 0.7446, 0.888], ["S", "4c", 0.2173, 0.4868, 0.7152], ["S", "4c", 0.1447, 0.7919, 0.2926], ["S", "4c", 0.1591, 0.276, 0.3401], ["S", "4c", 0.2166, 0.0917, 0.9824]], "relaxed_in": "r²SCAN+rVV10", "starting_structure": "a calculated one from the Materials Project"}, "ground_state": {"method": "r²SCAN+rVV10", "program": "our DFT code", "energy_above_hull_meV_per_atom": 0, "magnetic_order_without_4f_moments": "none"}, "notes_on_the_results": {"notes": ["Part of Sm 5d lies far down, among the s bands, which pull its lower mark down to −11.4 eV, and can pull its centre too, which comes out at −3.23 eV, so neither is given as a value.", "Part of P 3p lies far down, among the s bands, which pull its lower mark down to −12.8 eV, and can pull its centre too, which comes out at −7.37 eV, so neither is given as a value.", "The highest energy at which K 3p holds most of the states is −12.92 eV, and the next band begins 0.10 eV above that.", "The remaining notes are on the crystal's structure and ground state.", "The crystal's relaxation moved far from the starting structure."]}, "run_times": {"this_property": ["Our DFT code, r²SCAN+rVV10 single point with density of states (24 atoms, 48 k-points, 567-point k-mesh for the density of states): 2.9 min on 16 vCPUs (AMD EPYC)."]}}